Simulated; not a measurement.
{"property": "adsorption energy beyond DFT", "adsorbate": "HF", "adsorbate_name": "hydrogen fluoride", "adsorbate_formula": "HF", "surface": "bare NiSi(010), in the setting Pnma, whose b is the shortest axis", "series": ["Adsorption of the hydrides of C, N, O and F on bare NiSi(010), in the setting Pnma, whose b is the shortest axis, changing the element", "Adsorption of the hydrogen halides on bare NiSi(010), in the setting Pnma, whose b is the shortest axis, changing the halogen", "Adsorption of fluorinating gases on bare NiSi(010), in the setting Pnma, whose b is the shortest axis, changing the gas", "Adsorption of HF on bare silicides and aluminides, changing the compound"], "definition": "The energy of the slab with one adsorbate, less those of the relaxed clean slab and the free adsorbate, so that a negative one means binding. It has no zero-point, thermal or spin–orbit term.", "slab": "The slab was cut from the bulk crystal, with 5 atomic layers. The lowest 2 are held at the bulk's places. Its cell has 40 Ni and 40 Si, and one adsorbate on one side, which is 0.89 per nm².", "structures": "A value beyond DFT is from single points on r²SCAN+rVV10's lattice and structures, and not at its own minimum. The structure with the adsorbate is the lowest found in which it stays whole, from poses that learned potentials proposed. Its F is near enough to the surface's Ni for a long or partial bond.", "methods": {"RPA": "Exact exchange and the RPA's correlation on PBEsol's orbitals, with PAW, cutoffs of 570 eV for the orbitals and 200 eV for the response, and the DFT code's own corrections for that cutoff and for the mesh. It takes the whole slab, without spin, in a cell 22 Å high, with a shifted 2×2 mesh, and the free adsorbate in a box. The slab has Fermi–Dirac smearing of 0.1 eV.", "the functionals": "Plane-wave PAW DFT, with a dipole correction and Gaussian smearing of 0.2 eV, extrapolated to none. r²SCAN+rVV10 relaxed the slabs at a cutoff of 570 eV with a shifted 2×2 mesh, and their energies are single points with a shifted 3×3 mesh. rev-vdW-DF2 and vdW-DF2 each relaxed the lowest structure and its references again, with no search of its own (so a looser form may be lower in it) and with the slab scaled to its own lattice, at 510 eV (570 for vdW-DF2). The free adsorbate is in a box, at Γ with 0.01 eV of smearing. The DFT code's cutoffs are the middle of a smooth edge, and its single points have its search for lower electronic states. The slab's runs have no spin."}, "known_errors": {"beyond DFT": "This sort of face and adsorbate is unchecked against measurements. In tests of convergence alone, a finer mesh or a higher response cutoff moved the RPA by 0.01 eV (1%) on average.", "the functionals": "This sort of face wasn't checked against measurements. On others r²SCAN+rVV10 mostly bound small adsorbates too strongly, with mean errors of 23% for atoms, radicals and CO on bare metals, 31% for other molecules there and 41% on bare conducting compounds. Against the RPA on its own structures, on Cu, Ru, Mo and TiN, r²SCAN+rVV10 bound molecules more strongly by 0.42 eV on average (44%, in 38 cases), and atoms and radicals by 0.45 eV (12%, in 17). rev-vdW-DF2 did so by 21% and 13%. In 70 random cases, two searches that were at least as thorough as this one differed by over 0.05 eV in five (by up to 1.2 eV, or about 50%), and in a sixth only one of them found a minimum with the molecule whole. So a lower structure is missed in a few per cent or more. In 25 cases, 1.3 to 2 times the area moved the energy by 0.02 eV on average (1%), and 0.19 at most. On ten metallic faces two more held layers moved CO's and O's energies by 0.06 eV on average (2%), and by 0.13 at most."}, "notes": ["This five-layer slab takes a (1×2) distortion of up to 0.5 Å, which is calculated and not a measured one, and an adsorbate can change it.", "The energies here count from a higher, metastable form.", "In r²SCAN+rVV10 the search also met a lower product of a reaction, so the whole adsorbate is at best metastable."], "adsorption_energy_eV": {"RPA": -0.11, "r²SCAN+rVV10": -0.36, "rev-vdW-DF2": -0.21, "vdW-DF2": -0.18}, "agreement": "All the methods agree on the sign.", "structure": {"about": "In Å, from the slab's nearest atom, with z along the outward normal.", "cell_ang": [[10.179, 0.0, 0.0], [0.0, 11.095, 0.0], [0.0, 0.0, 24.0]], "adsorbate": ["F -0.73 0.73 2.06", "H -1.64 0.69 1.78"], "nearest_atoms_of_the_slab": ["Ni 0.00 0.00 0.00", "Ni -2.51 -0.73 -0.17", "Si -3.37 1.45 -0.04", "Si -1.47 0.87 -1.52", "Si 1.72 1.44 -0.12", "Si -0.72 -2.24 -0.10", "Ni -5.08 0.02 -0.08", "Si -0.83 4.18 -0.06", "Ni 0.12 2.53 -1.47", "Ni -2.42 3.10 -1.46"]}, "run_times": ["the RPA on PBEsol's orbitals, in the DFT code, 2 runs (2 to 82 atoms): 12 to 224 s each on one H100.", "the RPA on PBEsol's orbitals, in the DFT code (80 atoms): 190 s on one H200."]}